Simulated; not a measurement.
{"formula": "NaGdO2", "space_group": "I4_1/amd", "property": "band gap and magnetic moments under pressure", "method": {"name": "r²SCAN, from cells of slightly less and more volume with the shape and atoms relaxed, at 0 K", "program": "dft", "known_error": "In our tests of r²SCAN on nine mostly stiff crystals without moments, the gap's dE/d ln V was on average 1.0 eV from the measured one and its dE/dP 7 meV per GPa, though a soft crystal's error per GPa can be many times that, and those tests say nothing of a magnet's slopes."}, "notes": ["The remaining notes are on the crystal's structure and ground state.", "The gap in r²SCAN is typically 20 to 30% too narrow, by our tests.", "r²SCAN can choose the wrong magnetic order, or give one to a crystal that really has none."], "values": {"gap_slope_with_pressure_meV_per_GPa": 82.8, "gap_slope_with_log_volume_eV": -7.4, "least_direct_gap_slope_with_log_volume_eV": -6.84, "log_moment_slope_with_log_volume": 0.03, "hydrostatic_bulk_modulus_GPa": 89.4}, "structure": {"origin_choice": 2, "cell": {"a": 4.652, "c": 10.472}, "sites": [["Na", "4a", 0, 0.75, 0.125], ["Gd", "4b", 0, 0.25, 0.375], ["O", "8e", 0, 0.25, 0.153]], "relaxed_in": "r²SCAN", "starting_structure": "a measured one from the Crystallography Open Database"}, "ground_state": {"method": "r²SCAN", "program": "dft", "energy_above_hull_meV_per_atom": 0, "band_gap_eV": 4.4, "magnetic_order": "antiferromagnetic"}, "notes_on_the_results": {"notes": ["With 2% less and more volume (steps of 0.02 in ln V), and the shape and atoms relaxed, in the same magnetic order, the pressure changes by +1.85 and −1.73 GPa, which is a bulk modulus of 89.4 GPa. Each 1% of volume changes a by 0.13% and c by 0.73%.", "The r²SCAN gap changes by +151 meV when squeezed and by −145 meV when stretched, so dE/d ln V is −7.40 eV and dE/dP is 82.8 meV per GPa.", "The least direct gap changes by +139 meV when squeezed and by −135 meV when stretched, so its dE/d ln V is −6.84 eV and its dE/dP is 76.5 meV per GPa.", "The integral of the spin density's size, which is 1.76 μB per atom, changes by −0.05% when squeezed and by +0.05% when stretched, so d ln m/d ln V is 0.03."]}, "run_times": {"this_property": ["r²SCAN relaxation in a fixed cell, 5 runs (8 atoms, 400 k-points, spin-polarised): from 11 s (1 step) to 18 s (3 steps) on 16 vCPUs (AMD EPYC), summing to 75 s.", "r²SCAN single point with band energies, 3 runs (8 atoms, 400 k-points, spin-polarised): from 28 s (bands at 40 k-points) to 37 s (bands at 39 k-points) on 4 vCPUs (AMD EPYC), summing to 1.7 min.", "Together these used 27 vCPU-minutes."]}}